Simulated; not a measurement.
{"subject": "Diffusion of one H adatom on Cu(100)", "series": ["Adatoms on Cu(100), in which the adatom changes", "H adatoms on metals' fcc (100) faces, in which the substrate's metal changes"], "substrate": "The cell has Cu₈₀ and one adatom, in 10.07 × 10.07 Å at 90°, and is 22.6 Å high. It was cut from the fcc crystal (a = 3.561 Å in r²SCAN+rVV10), with close-packed rows along x, and its lowest 32 atoms are held. The clean slab was relaxed in each semilocal method, also from one random shake, which found nothing lower by over 0.02 eV. No other reconstruction was tried, whatever the real face does.", "method": {"r²SCAN+rVV10": "Plane-wave PAW in the DFT code, with a cutoff of 510 eV (the middle of a smooth one), 3 × 3 k-points centred on Γ, Gaussian smearing of 0.15 eV extrapolated to zero, and a dipole correction. Sites and saddles were run without spin, unless a test of each found a lower magnetic state. Each site and saddle is converged to 0.03 eV/Å on DFT's own forces, and each saddle's DFT curvature along its path is negative or nearly zero, unless a doubt says otherwise. Forces had an SCF tolerance of 1e-6 eV an atom, which is looser than the default. Each energy had the default, and the program's search for lower electronic states.", "PBEsol": "Converged in the same way at its own lattice constant (+0.1%), with a cutoff of 510 eV. Its points began at r²SCAN+rVV10's, and it had no search of its own for other sites or paths.", "RPBE": "Converged in the same way at its own lattice constant (+3.2%), with a cutoff of 510 eV. Its points began at r²SCAN+rVV10's, and it had no search of its own for other sites or paths.", "search": "The learned potential PET-MAD-S v1.6.0 and then PET-OMAD-S v1.0.0, corrected to this case's 8 r²SCAN+rVV10 points, proposed the structures. From 5 unlike places it found 1 site and traced 1 path between sites. Exchange with the surface's atoms isn't covered. Every energy here is DFT's, but which sites a saddle joins, and the stability of each point in other directions, rest on that corrected potential.", "left_out": "The energies have no zero-point or thermal part, and no spin–orbit coupling. The cell is neutral, and the surface has no defects but those named."}, "known_errors": ["Against 87 measured barriers on flat faces, mostly of metals, r²SCAN+rVV10's median error is 26% (0.08 eV), more often too high than too low, which misses our mark of 20%. Between cases that share an adatom or a substrate and differ by over 0.1 eV, it has the right order in 169 of 186 pairs, with a mean error of 47% of the mean difference. The measurements have errors too, and those of different laboratories sometimes differ severalfold. On the 67 that all three have, the median errors are 25% in r²SCAN+rVV10, 26% in PBEsol and 19% in RPBE.", "Against 26 measured adsorption energies of metal atoms, nearly all on metals, r²SCAN+rVV10's median error is 26% (0.53 eV; always guessing the measured median gives 15%), and it binds too strongly in 21. That misses our mark of 10%.", "A harder search from other starts, begun on another potential, was made for 24 random cases of this sort. It changed none of 31 barriers by over 0.03 eV, and 2 more had a value in only one of the searches. Rearranged structures are only met by chance, and it met one over 0.1 eV below the usual search's lowest in 1 of those cases. In one its lowest site was 1.6 eV (20%) higher.", "In 15 random cases on flat metals, two more layers with a finer k-mesh and more vacuum changed barriers by a mean of 0.01 eV (2% of their mean size) and at most 0.03 eV, and adsorption energies by a mean of 0.04 eV (1% or less of their mean size) and at most 0.14 eV. In 1 case the larger cell gave no barrier. In one more the two cells' lowest sites were unlike structures, 2.8 eV apart.", "In 11 random cases on flat metals, a wider cell changed barriers by a mean of 0.01 eV (3% of their mean size) and at most 0.07 eV, and adsorption energies by a mean of 0.04 eV (1% of their mean size) and at most 0.11 eV. In one more the two cells' lowest sites were unlike structures, 1.1 eV apart."], "meanings": "An adsorption energy is from the clean slab and the free atom, and is negative where the atom binds. A barrier for hopping is the highest saddle on the lowest route that was found from the adatom's lowest site to a copy of it, less that site's energy. A structure counts as rearranged, and not as a site, if an atom of the slab has left its place, or if the adatom lies over 2 Å below where it would touch the slab from above (by covalent radii).", "energies_eV": {"barrier for hopping, in the easiest direction": {"r²SCAN+rVV10": 0.128, "PBEsol": 0.17, "RPBE": 0.083}, "adsorption energy": {"r²SCAN+rVV10": -2.625, "PBEsol": -2.686, "RPBE": -2.277}}, "agreement_between_methods": ["The barrier for hopping spans 0.087 eV among these 3 methods, or 69% of their mean size.", "The adsorption energy spans 0.409 eV among these 3 methods, or 16% of their mean size.", "They agree on the sign of each energy that more than one of them gives."], "rates_per_second": {"about": "At 25, 100, 250 and 400 °C, for crossing one copy of that saddle from the site that its barrier counts from, by transition-state theory with no tunnelling or recrossing. Every method takes r²SCAN+rVV10's prefactors, which treat the adatom alone, on a held slab, as a quantum harmonic oscillator. The prefactors haven't been checked against measurements, and an error of 0.1 eV in a barrier changes a rate 49-fold at 25 °C and 5.6-fold at 400 °C.", "hopping, in the easiest direction": {"prefactor": "1.5e12, 2.1e12, 3.1e12, 3.6e12 (from vibrations of 17.0, 17.2 and 21.5 THz at the site, and 34.6 and 37.1 THz across the saddle)", "note": "The barrier is under 3 kT from 100 °C in RPBE, and from 250 °C in r²SCAN+rVV10, and from 400 °C in PBEsol. The motion is then no longer by separate hops, and the rate is only a scale.", "r²SCAN+rVV10": "1.0e10, 3.9e10, 1.8e11, 4.0e11", "PBEsol": "2.0e9, 1.1e10, 7.0e10, 1.9e11", "RPBE": "5.8e10, 1.6e11, 4.8e11, 8.7e11", "fastest_over_slowest": "30, 15, 6.9, 4.5"}}, "routes_in_r²SCAN+rVV10": {"barrier for hopping, in the easiest direction": "Routes of this height span the whole plane. On the corrected potential one of them has 1 move, of 2.5 Å, and advances by (0.0, 2.5) Å."}, "sites_and_saddles_in_r²SCAN+rVV10": {"lowest site": {"place": "a fourfold hollow", "nearest_neighbours_A": "4 Cu at 1.86", "height_over_the_clean_slab's_outermost_atom_A": 0.62, "most_displaced_atom_of_the_slab": "Cu, by 0.07 Å", "adatom's_Bader_charge_e": -0.3, "adatom's_Hirshfeld_moment_muB": 0.0, "change_in_the_work_function_eV": -0.01, "atoms_around_the_adatom_A": "H 0.00 0.00 0.00; Cu -1.24 1.24 -0.59; Cu 1.24 -1.24 -0.59; Cu -1.25 -1.25 -0.59; Cu 1.25 1.25 -0.60; Cu 0.00 0.00 -2.42; Cu -2.52 0.00 -2.36; Cu 0.00 -2.52 -2.36; Cu 2.52 0.00 -2.36; Cu 0.00 2.52 -2.36; Cu -3.77 -1.25 -0.62; Cu -1.25 3.77 -0.62; Cu 3.77 -1.25 -0.62; Cu 1.26 -3.77 -0.62; Cu -3.77 1.26 -0.62; Cu -1.25 -3.77 -0.62; Cu 1.26 3.77 -0.62; Cu 3.77 1.26 -0.62"}, "saddle of the hop": {"energy_over_the_lowest_site_eV": 0.128, "place": "0.2 Å from a bridge", "nearest_neighbours_A": "2 Cu at 1.64", "height_over_the_clean_slab's_outermost_atom_A": 1.1, "most_displaced_atom_of_the_slab": "Cu, by 0.06 Å", "adatom's_Bader_charge_e": -0.29, "adatom's_Hirshfeld_moment_muB": 0.0, "change_in_the_work_function_eV": 0.05, "adatom's_rough_share_of_the_motion_along_the_path": 0.99, "atoms_around_the_adatom_A": "H 0.00 0.00 0.00; Cu 1.24 -0.24 -1.04; Cu -1.24 -0.24 -1.04; Cu -1.26 2.28 -1.10; Cu 1.26 2.28 -1.10; Cu 0.00 1.02 -2.86; Cu 0.00 -1.51 -2.85; Cu 1.26 -2.78 -1.10; Cu -1.26 -2.78 -1.10; Cu 2.51 1.00 -2.82; Cu -2.51 1.00 -2.82; Cu 3.77 -0.25 -1.11; Cu -3.77 -0.25 -1.11; Cu 2.50 -1.49 -2.81; Cu -2.50 -1.50 -2.81"}}, "clean_surface": {"work_function_eV": {"r²SCAN+rVV10": 4.6, "PBEsol": 4.63, "RPBE": 4.31}, "top_layer's_d_band_centre_from_the_Fermi_level_eV": {"r²SCAN+rVV10": {"Cu": -2.51}}}, "free_atom": {"moment_muB": {"r²SCAN+rVV10": 1.0, "PBEsol": 1.0, "RPBE": 1.0}}, "run_times": ["r²SCAN+rVV10 relaxation of a bulk metal in the DFT code (1 atoms): 8 s on 8 vCPUs (AMD EPYC).", "r²SCAN+rVV10 relaxation of a clean slab (80 atoms): 375 s on 16 vCPUs (AMD EPYC).", "search for sites and paths on the learned potential PET-MAD-S v1.6.0 (81 atoms): 64 s on 8 vCPUs (Intel Xeon).", "r²SCAN+rVV10 single points that steer the search in the DFT code (81 atoms): 150 s on 16 vCPUs (AMD EPYC).", "search for sites and paths on the learned potential PET-OMAD-S v1.0.0, corrected to the DFT points so far, 5 runs (81 atoms): 30 to 123 s each on 8 vCPUs (AMD EPYC).", "r²SCAN+rVV10 points that settle a minimum, and its search for lower states, in the DFT code, 2 runs (81 atoms): 390 to 400 s each on 16 vCPUs (AMD EPYC).", "r²SCAN+rVV10 points that settle a saddle, and its search for lower states, in the DFT code (81 atoms): 458 s on 16 vCPUs (AMD EPYC).", "r²SCAN+rVV10 single point of a clean slab, with the search for lower states, in the DFT code (80 atoms): 366 s on 16 vCPUs (AMD EPYC).", "r²SCAN+rVV10 states of a free atom in the DFT code (1 atoms): 43 s on 8 vCPUs (AMD EPYC).", "r²SCAN+rVV10 single points for the adatom's vibrations in the DFT code, 2 runs (81 atoms): 170 to 177 s each on 16 vCPUs (AMD EPYC).", "PBEsol relaxation of a bulk metal in the DFT code (1 atoms): 7 s on 8 vCPUs (AMD EPYC).", "PBEsol relaxation of a clean slab, 2 runs (80 atoms): 21 to 191 s each on 16 vCPUs (AMD EPYC).", "PBEsol single point of a clean slab, with the search for lower states, in the DFT code (80 atoms): 256 s on 16 vCPUs (AMD EPYC).", "PBEsol states of a free atom in the DFT code (1 atoms): 8 s on 8 vCPUs (AMD EPYC).", "PBEsol points that settle a minimum, and its search for lower states, in the DFT code (81 atoms): 226 s on 16 vCPUs (AMD EPYC).", "PBEsol points that settle a saddle, and its search for lower states, in the DFT code (81 atoms): 251 s on 16 vCPUs (AMD EPYC).", "RPBE relaxation of a bulk metal in the DFT code (1 atoms): 6 s on 8 vCPUs (AMD EPYC).", "RPBE relaxation of a clean slab, 2 runs (80 atoms): 19 to 221 s each on 16 vCPUs (AMD EPYC).", "RPBE single point of a clean slab, with the search for lower states, in the DFT code (80 atoms): 273 s on 16 vCPUs (AMD EPYC).", "RPBE states of a free atom in the DFT code (1 atoms): 10 s on 8 vCPUs (AMD EPYC).", "RPBE points that settle a minimum, and its search for lower states, in the DFT code (81 atoms): 252 s on 16 vCPUs (AMD EPYC).", "RPBE points that settle a saddle, and its search for lower states, in the DFT code (81 atoms): 273 s on 16 vCPUs (AMD EPYC)."]}